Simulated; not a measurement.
{"formula": "TiCoNiIn", "space_group": "F-43m", "property": "magnetic ground state among collinear orders", "method": {"name": "r²SCAN", "program": "dft", "known_error": "On metals of V to Ni other than oxides and halides in our tests, it told rightly whether a magnet has a net moment or is an antiferromagnet in 82 of 96, made strong magnets' net moments 14% too large on average, and gave moments to 13 of 22 that have no magnetic order. Its competing phases and elements may have used any of our builds. Put on one zero, their energies agreed within 0.13 meV per atom in nine of ten, but about one magnetic run in fifty ended in another state."}, "notes": ["The moments are spins alone, and a site's is that within a sphere whose radius is about 0.4 of its atom's shortest bond.", "The polarisation is averaged over about 0.1 eV.", "Moments that are too large can reverse the polarisation's sign, as they do in iron.", "r²SCAN puts the magnetic metals Cr, Fe and Co too low in energy beside many of their compounds, so one that has been made can seem unstable, most of all where that element is among its competing phases.", "In our tests r²SCAN made most magnetic metals' net moments too large, a few by over half. A weak moment can be several times too large, and even a large one may not be real."], "caution": "Some of these results are doubtful; see the notes after them.", "structure": {"cell": {"a": 6.091}, "sites": [["Ti", "4a", 0, 0, 0], ["Co", "4c", 0.25, 0.25, 0.25], ["Ni", "4d", 0.75, 0.75, 0.75], ["In", "4b", 0.5, 0.5, 0.5]], "relaxed_in": "r²SCAN", "starting_structure": "a calculated one from the Open Quantum Materials Database"}, "values": {"magnetic_order": "ferromagnetic", "kind_of_order_is_decided_in_this_method": true, "net_moment_μB_per_formula_unit": 1.98, "magnetisation_T": 0.41, "site_moments_μB": {"Co": 1.53, "Ni": 0.54}, "spin_polarisation_at_fermi_level_percent": 69, "list_of_orders": [{"order": "parallel spins", "energy_meV_per_magnetic_atom": 0}, {"order": "spins opposed in 2/3 of the Co–Co pairs at 4.31 Å (0.1 μB on Ni)", "energy_meV_per_magnetic_atom": 15.6}, {"order": "spins opposed in 1/6 of the Co–Ni pairs at 3.05 Å and 1/3 of the Co–Co pairs at 4.31 Å (0.3 μB on Ni)", "energy_meV_per_magnetic_atom": 16.0}]}, "ground_state": {"method": "r²SCAN", "program": "dft", "energy_above_hull_meV_per_atom": 10}, "notes_on_the_results": {"notes": ["By their coarse meshes of k-points, the list's energies can be several meV off.", "This is the lowest state found from eight collinear starts. The list's distances and energies, per Co or Ni atom, are from rougher runs with fewer k-points, on the structure relaxed from parallel spins. With the two compared states relaxed and with the full k-points, the best other state of short period lies 15.0 meV per Co or Ni atom higher. An order that turns over less often, as with two layers up and two down, or unevenly, as with one spin in four, lies closer to parallel spins, at +13.9 meV per Co or Ni atom with the full k-points, but isn't counted as the best other state. The list leaves out further states, from +23 up.", "The minority spin has a gap of 0.22 eV, with the Fermi level within 0.05 eV of its upper edge."]}}